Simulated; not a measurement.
{"formula": "Y6Si2TeSe3", "space_group": "C2/m", "property": "surface energy and work function", "of": {"face": "(0 0 1)", "terminations": ["Te, with Y at 0.86 Å beneath it as cut", "Y, with Se at 0.47 Å beneath it as cut"]}, "method": {"name": "r²SCAN+rVV10 on a slab", "program": "dft", "known_error": "In our r²SCAN tests, work functions were 0.2 eV too low on average and up to 0.7 (37 faces of 16 crystals), and five elements' mean surface energies within 21% of measurement; compounds' are untested."}, "notes": ["The surface stress is rough: in our test on one face of a metal, it went from 0.8 to 1.9 N/m with the mesh and the thickness.", "The slab's two sides differ, so its energy and stress are their means, and any pair of numbers is in the order of the terminations.", "The slab is bare and stoichiometric. A learned potential (PET-OMat) chose its cut and starting positions, from which r²SCAN+rVV10 relaxed it, with its middle held. A reconstruction may have been missed, and no other thickness was tried.", "The values leave out spin–orbit coupling."], "values": {"mean_surface_energy_J_per_m2": 1.16, "work_function_eV": [4.33, 3.15], "mean_tensile_surface_stress_averaged_over_directions_N_per_m": 0.7, "outer_atoms_move_out_from_slab_middle_A": [{"Te": 0.28}, {"Y": -0.23}]}, "structure": {"cell": {"a": 18.015, "b": 4.13, "c": 8.336, "beta": 102.86}, "sites": [["Y", "4i", 0.1703, 0, 0.5765], ["Y", "4i", 0.1733, 0, 0.1057], ["Y", "4i", 0.4919, 0, 0.7301], ["Si", "4i", 0.3327, 0, 0.6646], ["Te", "2a", 0, 0, 0], ["Se", "2c", 0, 0, 0.5], ["Se", "4i", 0.3377, 0, 0.1635]], "relaxed_in": "r²SCAN+rVV10", "starting_structure": "a calculated one from the Alexandria database", "slab": {"atoms": 24, "thickness_A": 16.3, "surface_cell": {"a": 4.13, "b": 9.24, "gamma": 77.1}}}, "ground_state": {"method": "r²SCAN+rVV10", "program": "dft", "energy_above_hull_meV_per_atom": 35, "magnetic_order": "none"}, "notes_on_the_results": {"notes": ["The cut breaks 10.8 Y–Se (3.02 Å) and 8.1 Y–Te (3.03 to 3.05 Å) bonds per nm², for the two new faces together.", "Another cut of this face gives 1.1 J/m²."]}, "run_times": {"this_property": ["The learned potential PET-OMat, first guess at the structure, which DFT may not use (12 atoms): 7 s on 4 vCPUs (AMD EPYC).", "The learned potential PET-OMat, screening and relaxations of candidate slabs, 3 runs (at most 112 atoms): from 29 s (1 face) to 3.8 min (17 faces) on 16 vCPUs (AMD EPYC), summing to 5.0 min.", "r²SCAN+rVV10 relaxation in a fixed cell, 4 runs (cell with vacuum): from 27 s (24 atoms, 45 k-points, 4 steps) to 3.3 min (48 atoms, 16 k-points, 4 steps) on 16 vCPUs, summing to 7.5 min.", "r²SCAN+rVV10 single point, 8 runs: from 22 s (12 atoms, 690 k-points) to 3.3 min (48 atoms, 30 k-points, cell with vacuum) on 16 vCPUs, summing to 11 min.", "Together these used 6.2 vCPU-hours.", "These runs were for 4 cuts of its faces together."]}}